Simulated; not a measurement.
{"subject": "Diffusion of one Cu adatom on two layers of pseudomorphic Ni on Co(0001)", "series": ["Adatoms on two layers of pseudomorphic Ni on Co(0001), in which the adatom changes", "Cu adatoms on Co(0001), with a pseudomorphic cap beneath them, in which the cap changes"], "substrate": "The cell has Co₄₈Ni₃₂ and one adatom, in 10.06 × 10.06 Å at 60°, and is 24.0 Å high. It was cut from the hcp crystal (a = 2.516 Å in RPBE, and r²SCAN+rVV10's c/a of 1.626), with close-packed rows along x, and its lowest 32 atoms are held. The added element's arrangement is a chosen model, begun on the sites that continue the metal's own stacking, and wasn't compared with others, such as mixed, clustered or misfitted ones. In RPBE the slab's moments of over 0.3 μB are all parallel. The clean slab was relaxed in each semilocal method, also from one random shake, which found nothing lower by over 0.02 eV. No other reconstruction was tried, whatever the real face does.", "method": {"RPBE": "Plane-wave PAW in the DFT code, with a cutoff of 420 eV (the middle of a smooth one), 3 × 3 k-points centred on Γ, Gaussian smearing of 0.15 eV extrapolated to zero, and a dipole correction. Spin is collinear, with a free moment. Each site and saddle is converged to 0.03 eV/Å on DFT's own forces, and each saddle's DFT curvature along its path is negative or nearly zero, unless a doubt says otherwise. Forces had an SCF tolerance of 1e-6 eV an atom, which is looser than the default. Each energy had the default, and the program's search for lower electronic states. In a magnetic slab that search keeps the order of the slab's moments.", "r²SCAN+rVV10": "Converged in the same way at its own lattice constant (-2.1%), with a cutoff of 510 eV. Its points began at RPBE's, and it had no search of its own for other sites or paths.", "search": "The learned potential PET-OMat-S v1.0.0, corrected to this case's 9 RPBE points, proposed the structures. From 6 unlike places it found 2 sites and traced 1 path between sites, and 4 exchanges with one surface atom, of which DFT followed the lowest if it came within about 0.6 eV of the hops. Every energy here is DFT's, but which sites a saddle joins, and the stability of each point in other directions, rest on that corrected potential. An exchange that DFT didn't follow can still end far below the adatom's lowest site.", "left_out": "The energies have no zero-point or thermal part, and no spin–orbit coupling. The cell is neutral, and the surface has no defects but those named."}, "known_errors": ["No measurement on a strained, capped, alloyed or partly covered metal was compared. Against 87 measured barriers on flat faces, mostly of metals, r²SCAN+rVV10's median error is 26% (0.08 eV), more often too high than too low, which misses our mark of 20%. Between cases that share an adatom or a substrate and differ by over 0.1 eV, it has the right order in 169 of 186 pairs, with a mean error of 47% of the mean difference. The measurements have errors too, and those of different laboratories sometimes differ severalfold. On the 67 that all three have, the median errors are 25% in r²SCAN+rVV10, 26% in PBEsol and 19% in RPBE.", "Against 26 measured adsorption energies of metal atoms, nearly all on metals, r²SCAN+rVV10's median error is 26% (0.53 eV; always guessing the measured median gives 15%), and it binds too strongly in 21. That misses our mark of 10%.", "A harder search from other starts, begun on another potential, was made for 24 random cases of this sort. It changed none of 31 barriers by over 0.03 eV, and 2 more had a value in only one of the searches. Rearranged structures are only met by chance, and it met one over 0.1 eV below the usual search's lowest in 1 of those cases. In one its lowest site was 1.6 eV (20%) higher.", "In 15 random cases on flat metals, two more layers with a finer k-mesh and more vacuum changed barriers by a mean of 0.01 eV (2% of their mean size) and at most 0.03 eV, and adsorption energies by a mean of 0.04 eV (1% or less of their mean size) and at most 0.14 eV. In 1 case the larger cell gave no barrier. In one more the two cells' lowest sites were unlike structures, 2.8 eV apart.", "In 11 random cases on flat metals, a wider cell changed barriers by a mean of 0.01 eV (3% of their mean size) and at most 0.07 eV, and adsorption energies by a mean of 0.04 eV (1% of their mean size) and at most 0.11 eV. In one more the two cells' lowest sites were unlike structures, 1.1 eV apart."], "meanings": "An adsorption energy is from the clean slab and the free atom, and is negative where the atom binds. A barrier for hopping is the highest saddle on the lowest route that was found from the adatom's lowest site to a copy of it, less that site's energy. A structure counts as rearranged, and not as a site, if an atom of the slab has left its place, or if the adatom lies over 2 Å below where it would touch the slab from above (by covalent radii).", "energies_eV": {"barrier for hopping, in the easiest direction": {"RPBE": 0.059, "r²SCAN+rVV10": 0.084}, "adsorption energy": {"RPBE": -2.542, "r²SCAN+rVV10": -3.332}}, "rates_per_second": {"about": "At 25, 100, 250 and 400 °C, for crossing one copy of that saddle from the site that its barrier counts from, by transition-state theory with no tunnelling or recrossing. Every method takes RPBE's prefactors, which treat the adatom alone, on a held slab, as a quantum harmonic oscillator. The prefactors haven't been checked against measurements, and an error of 0.1 eV in a barrier changes a rate 49-fold at 25 °C and 5.6-fold at 400 °C.", "hopping, in the easiest direction": {"prefactor": "1.7e12, 1.7e12, 1.7e12, 1.7e12 (from vibrations of 2.4, 2.4 and 5.4 THz at the site, and 3.2 and 5.4 THz across the saddle)", "RPBE": "1.8e11, 2.8e11, 4.7e11, 6.3e11", "r²SCAN+rVV10": "6.6e10, 1.3e11, 2.7e11, 4.1e11"}}, "routes_in_RPBE": {"barrier for hopping, in the easiest direction": "Routes of this height span the whole plane. On the corrected potential one of them has 2 moves, of 1.5 and 1.5 Å, and advances by (-1.3, -2.2) Å."}, "sites_and_saddles_in_RPBE": {"lowest site": {"place": "an fcc hollow (above no atom of the second layer)", "nearest_neighbours_A": "3 Ni at 2.41", "height_over_the_clean_slab's_outermost_atom_A": 1.9, "most_displaced_atom_of_the_slab": "Ni, by 0.03 Å", "adatom's_Bader_charge_e": 0.08, "adatom's_Hirshfeld_moment_muB_along_the_top_layer's": 0.05, "change_in_the_work_function_eV": -0.4, "atoms_around_the_adatom_A": "Cu 0.00 0.00 0.00; Ni -1.28 -0.74 -1.90; Ni 0.00 1.48 -1.90; Ni 1.29 -0.74 -1.90; Ni 0.00 -2.90 -1.87; Ni -2.51 1.45 -1.87; Ni 2.51 1.45 -1.88"}, "saddle of the hop": {"energy_over_the_lowest_site_eV": 0.059, "place": "a bridge", "nearest_neighbours_A": "2 Ni at 2.35, 1 Ni at 2.79", "height_over_the_clean_slab's_outermost_atom_A": 1.89, "most_displaced_atom_of_the_slab": "Ni, by 0.08 Å", "adatom's_Bader_charge_e": 0.08, "adatom's_Hirshfeld_moment_muB_along_the_top_layer's": 0.05, "change_in_the_work_function_eV": -0.39, "adatom's_rough_share_of_the_motion_along_the_path": 0.98, "atoms_around_the_adatom_A": "Cu 0.00 0.00 0.00; Ni 1.32 0.03 -1.94; Ni -1.32 0.03 -1.94; Ni 0.00 -2.11 -1.82; Ni 0.00 2.17 -1.83; Ni 2.53 -2.15 -1.88; Ni -2.53 -2.15 -1.88; Ni 2.52 2.22 -1.88; Ni -2.52 2.22 -1.88; Ni 0.00 -0.70 -3.95"}, "other site 1": {"energy_over_the_lowest_site_eV": 0.014, "place": "an hcp hollow (above an atom of the second layer)", "nearest_neighbours_A": "3 Ni at 2.41", "height_over_the_clean_slab's_outermost_atom_A": 1.9, "most_displaced_atom_of_the_slab": "Ni, by 0.03 Å", "adatom's_Bader_charge_e": 0.08, "adatom's_Hirshfeld_moment_muB_along_the_top_layer's": 0.05, "change_in_the_work_function_eV": -0.39, "atoms_around_the_adatom_A": "Cu 0.00 0.00 0.00; Ni -1.28 0.74 -1.90; Ni 1.28 0.74 -1.90; Ni 0.00 -1.48 -1.90; Ni 0.00 2.90 -1.88; Ni -2.51 -1.46 -1.88; Ni 2.52 -1.46 -1.88; Ni 0.00 0.00 -3.95"}}, "clean_surface": {"work_function_eV": {"RPBE": 4.87, "r²SCAN+rVV10": 4.99}, "top_layer's_d_band_centre_from_the_Fermi_level_eV": {"RPBE": {"Ni": -1.35}}, "largest_Hirshfeld_moment_of_an_atom_muB": {"RPBE": 1.79, "r²SCAN+rVV10": 1.83}}, "free_atom": {"moment_muB": {"RPBE": 1.0, "r²SCAN+rVV10": 1.0}}, "run_times": ["r²SCAN+rVV10 relaxation of a bulk metal in the DFT code (2 atoms): 14 s on 8 vCPUs (AMD EPYC).", "r²SCAN+rVV10 relaxation of a clean slab (80 atoms): 451 s on 16 vCPUs (AMD EPYC).", "RPBE relaxation of a bulk metal in the DFT code (2 atoms): 13 s on 8 vCPUs (AMD EPYC).", "RPBE relaxation of a clean slab, 2 runs (80 atoms): 39 to 226 s each on 16 vCPUs (AMD EPYC).", "search for sites and paths on the learned potential PET-OMat-S v1.0.0 (81 atoms): 92 s on 8 vCPUs (AMD EPYC).", "RPBE single points that steer the search in the DFT code, 3 runs (81 atoms): 166 to 268 s each on 16 vCPUs (Intel Xeon).", "search for sites and paths on the learned potential PET-OMat-S v1.0.0, corrected to the DFT points so far, 2 runs (81 atoms): 128 to 175 s each on 8 vCPUs (AMD EPYC, Intel Xeon).", "RPBE points that settle a minimum, and its search for lower states, in the DFT code, 2 runs (81 atoms): 205 to 260 s each on 16 vCPUs (AMD EPYC).", "RPBE points that settle a saddle, and its search for lower states, in the DFT code (81 atoms): 350 s on 16 vCPUs (Intel Xeon).", "RPBE single point of a clean slab, with the search for lower states, in the DFT code (80 atoms): 274 s on 16 vCPUs (AMD EPYC).", "RPBE states of a free atom in the DFT code (1 atoms): 11 s on 8 vCPUs (AMD EPYC).", "RPBE single points for the adatom's vibrations in the DFT code, 2 runs (81 atoms): 400 to 536 s each on 16 vCPUs (Intel Xeon).", "r²SCAN+rVV10 single point of a clean slab, with the search for lower states, in the DFT code (80 atoms): 1,015 s on 16 vCPUs (Intel Xeon).", "r²SCAN+rVV10 states of a free atom in the DFT code (1 atoms): 30 s on 8 vCPUs (AMD EPYC).", "r²SCAN+rVV10 points that settle a minimum, and its search for lower states, in the DFT code, 2 runs (81 atoms): 851 to 864 s each on 16 vCPUs (AMD EPYC, Intel Xeon).", "r²SCAN+rVV10 points that settle a saddle, and its search for lower states, in the DFT code (81 atoms): 1,267 s on 16 vCPUs (Intel Xeon 6975P-C)."]}